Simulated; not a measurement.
{"material": "amorphous Mg₃₆Al₃₃Si₃₁ oxide", "nominal_atomic_percent": {"Al": 13.33, "Mg": 14.55, "O": 59.6, "Si": 12.53}, "how_its_cells_were_made": "The learned potential PET-MAD-S 1.6 cooled 6 melts of about 103 atoms (starting temperature 3400 to 4000 K) at 76 to 88 K/ps, with its pressure corrected to DFT's, to 45% of their starting temperature, and then to 300 K in a few ps. VASP, in r²SCAN+rVV10 without spin, then relaxed each glass's atoms and volume at 0 K. Springs kept the hot anions from pairing. So fast a quench leaves more disorder than a real glass has, and the composition may really crystallise or unmix.", "cell": "Number 2 of 6. One cell's values scatter about the glass's.", "atoms_in_the_cell": {"Al": 14, "Mg": 15, "O": 62, "Si": 13}, "structure": {"method": "A learned potential's quench, last relaxed in r²SCAN+rVV10 by our DFT code.", "cubic_cell_side_angstrom": 10.598, "positions_angstrom": {"Al": [[8.22, 2.6, 7.11], [1.96, 5.61, 5.82], [9.82, 7.42, 4.96], [9.61, 0.28, 2.24], [3.2, 2.7, 6.05], [10.33, 5.85, 7.36], [10.55, 1.27, 7.87], [8.43, 10.33, 5.94], [5.1, 3.55, 7.9], [3.38, 0.05, 0.92], [1.68, 4.48, 0.86], [2.21, 3.71, 3.67], [9.83, 3.37, 2.3], [6.45, 7.71, 6.77]], "Mg": [[4.44, 8.08, 2.05], [7.06, 2.29, 1.98], [6.54, 6.54, 3.57], [5.96, 0.26, 7.47], [6.4, 2.48, 4.98], [9.21, 6.54, 2.24], [4.4, 9.05, 9.12], [7.92, 10.18, 0.03], [9.66, 3.3, 9.86], [2.61, 7.3, 0.11], [5.11, 5.19, 5.35], [10.47, 1.65, 4.57], [1.86, 9.64, 3.75], [8.7, 8.38, 7.88], [0.88, 8.64, 7.07]], "O": [[2.24, 1.24, 6.32], [7.31, 6.12, 1.82], [2.2, 9.33, 5.75], [0.71, 6.87, 6.05], [2.63, 8.05, 2.9], [9.27, 4.83, 8.43], [9.0, 1.95, 8.52], [7.8, 10.2, 4.34], [7.25, 1.32, 6.35], [4.38, 0.27, 5.15], [9.18, 5.83, 5.76], [9.91, 0.3, 0.44], [7.22, 9.33, 6.94], [5.64, 2.05, 8.69], [7.09, 4.33, 4.59], [9.18, 3.23, 5.69], [0.71, 8.59, 10.55], [0.8, 2.63, 8.64], [4.47, 1.25, 0.37], [4.93, 3.27, 6.09], [1.5, 6.17, 1.43], [7.08, 5.23, 9.89], [0.46, 10.32, 8.61], [10.38, 7.33, 8.43], [0.24, 0.0, 3.42], [5.75, 1.63, 3.33], [8.94, 1.86, 2.74], [4.19, 6.33, 1.08], [0.68, 2.98, 3.34], [7.1, 1.34, 0.33], [6.06, 10.23, 9.44], [2.02, 5.62, 3.94], [1.86, 0.39, 0.25], [8.28, 3.73, 1.07], [2.28, 4.54, 9.86], [9.59, 8.78, 6.12], [5.12, 7.76, 7.85], [4.84, 5.39, 3.43], [3.37, 2.37, 4.11], [4.02, 10.28, 7.61], [3.25, 3.19, 7.84], [2.1, 3.88, 5.46], [3.46, 0.09, 2.71], [0.15, 7.37, 3.4], [9.69, 6.48, 0.38], [8.33, 9.62, 1.95], [9.36, 4.78, 3.37], [6.09, 8.5, 2.94], [9.88, 0.79, 6.3], [0.2, 3.61, 0.83], [7.61, 6.73, 7.76], [3.04, 4.04, 1.99], [5.71, 4.09, 1.28], [7.05, 3.97, 7.57], [6.11, 6.83, 5.4], [3.54, 6.14, 6.37], [1.25, 4.96, 7.52], [2.91, 7.31, 8.79], [3.79, 9.0, 0.42], [8.35, 7.65, 3.81], [8.78, 8.72, 9.75], [4.85, 5.23, 8.36]], "Si": [[7.68, 5.25, 8.41], [8.68, 4.54, 4.84], [4.02, 6.54, 7.89], [1.91, 3.8, 8.5], [7.14, 4.87, 0.86], [1.61, 6.81, 2.92], [4.44, 4.98, 1.92], [0.59, 10.24, 10.27], [3.18, 10.51, 6.27], [9.99, 7.68, 10.03], [4.29, 1.08, 3.71], [7.57, 9.04, 3.28], [5.77, 1.14, 10.04]]}}, "density": {"method": "The volume that VASP's r²SCAN+rVV10 gave after the learned potential's quench.", "known_error": "It was 4% from the measured density (root mean square) in 45 oxide glasses and dense films.", "g_per_cm3": 2.93}, "thermal_conductivity": {"method": "Calculated by the harmonic theory of Allen and Feldman, in r²SCAN+rVV10 without spin, by our plane-wave PAW DFT code. That relaxed the cell's atoms again at its volume, to 0.003 eV/Å, and found its force constants by perturbation theory, at 500 eV and Γ. They were interpolated to 4×4×4 wavevectors, with the long-ranged forces of the Born charges. A mode's diffusivity sums its couplings to the others by the heat flux, and we gave that sum's delta function a Gaussian's standard deviation of 1.4 meV, which is four spacings of the lower half of the modes. The modes have Bose–Einstein statistics, and the structure is frozen at every temperature. Anharmonicity, the long free paths of sound waves, any electrons' heat and a film's interfaces are left out.", "known_error": "It usually reads low, and it failed its check on films. For about 55 bulk oxide glasses at room temperature, it gave a median 0.8 of the measured value, and 0.65 to 1.1 for eight in ten. About a quarter of those were measured as diffusivities, which we multiplied by our own heat capacities. For 19 oxide and nitride films the median was 0.8 too, but that range was 0.5 to 1.6, and it predicted the changes between one laboratory's films no better than assuming none. In–Zn and In–Ga–Zn oxides read 0.45 to 0.75, and no oxide of Hf or Zr could be checked. Other temperatures are nearly unchecked, and the cold values can be much lower still, as Si₃N₄'s was at 100 K.", "at_300_k_w_per_m_k": 1.24, "along_x_y_and_z_at_300_k_w_per_m_k": [1.19, 1.12, 1.41], "by_temperature_w_per_m_k": {"100 K": 0.534, "150 K": 0.805, "200 K": 1.0, "250 K": 1.14, "300 K": 1.24, "400 K": 1.37, "500 K": 1.44, "600 K": 1.48}}, "dielectric_response": {"method": "Perturbation theory in r²SCAN+rVV10 by our DFT code, on a shifted 2×2×2 mesh, with the ions' part from the harmonic modes at Γ. One soft mode can dominate that part in a cell.", "known_error": "These weren't themselves checked against measurements. In 356 oxide cells both constants were a median 2% above those of a method in VASP, whose static constant erred by about 25% against measured oxides. That one was 1.6 to 1.8 times too high for five of nine films with much La or Zr, and only 0.4 to 0.6 of the four highest measured constants, those of Nb₂O₅, SrTa₂O₆, LaLuO₃ and a bismuth borate.", "electronic_dielectric_constant": 2.64, "static_dielectric_constant": 7.44, "mean_born_charges_e": {"Al": 2.73, "Mg": 2.04, "O": -1.75, "Si": 3.06}}, "run_times": ["r²SCAN+rVV10 relaxation, perturbation theory with a field and Allen–Feldman sums in our DFT code (104 atoms): 382 s on 16 vCPUs (AMD EPYC)."]}